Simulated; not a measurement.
{"formula": "V4CoGaC2", "space_group": "P-6m2", "property": "Bader charges", "method": {"name": "r²SCAN, with Bader's analysis of the density", "program": "our DFT code", "known_error": "In our tests on over 100 crystals, our DFT code's and VASP's mean charges of an element differed by 0.01 e in the median, and by about 0.3 e at most, in perchlorates, where our DFT code's match a calculation with all the electrons."}, "notes": ["Sites are numbered by element in the order of the structure's list, and are given only where an element's atoms differ by 0.05 e or more.", "A range is over the atoms of one site, which the magnetic order or its distortion makes unlike.", "A Bader charge is not an oxidation state: in a salt it's usually smaller, and in an alloy it also counts how the atoms share the space.", "Our own script averages the atoms' charges, and gives any maximum of the density on a bond between two like atoms of a non-metal or metalloid to those atoms.", "Electrons between the atoms, as in an electride, count as an atom's unless the density has a maximum there.", "The remaining notes are on the crystal's structure and ground state.", "r²SCAN puts the magnetic metals Cr, Fe and Co too low in energy beside many of their compounds, so one that has been made can seem unstable, most of all where that element is among its competing phases.", "A non-collinear magnetic order, of which none was calculated, may be lower.", "r²SCAN can give a metal moments that are too large, or that the real one lacks, and can choose the wrong order."], "caution": "The crystal's structure or ground state is in some doubt; see the notes after the results.", "values": {"mean_charges_e": {"V": 1.21, "Co": -0.71, "Ga": -0.63, "C": -1.76}, "charges_of_unlike_sites_e": {"Co": {"from": -0.74, "to": -0.67}}, "mean_basin_volumes_Å3": {"V": 9.2, "Co": 15.5, "Ga": 17.3, "C": 10.3}}, "structure": {"cell": {"a": 2.875, "c": 12.616}, "sites": [["V", "2g", 0, 0, 0.3329], ["V", "2h", "1/3", "2/3", 0.1536], ["Co", "1a", 0, 0, 0], ["Ga", "1d", "1/3", "2/3", 0.5], ["C", "2i", "2/3", "1/3", 0.2436]], "relaxed_in": "r²SCAN", "starting_structure": "a calculated one from the Open Quantum Materials Database"}, "ground_state": {"method": "r²SCAN", "program": "our DFT code", "energy_above_hull_meV_per_atom": 84, "magnetic_order": "antiferromagnetic"}, "notes_on_the_results": {"notes": ["The remaining notes are on the crystal's structure and ground state.", "In its magnetic order, a distortion shifts atoms by up to 0.06 Å, which is averaged out in the structure that is given."]}, "run_times": {"this_property": ["Our DFT code, r²SCAN single point with Bader charges (32 atoms, 400 k-points, spin-polarised): 9.6 min on 16 vCPUs (Intel Xeon)."]}}